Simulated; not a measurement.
{"material": "amorphous SiO₂/largely crystalline HfO₂ with an oxide layer of 50% Ce and 50% Te", "family": "dipole layers between amorphous silica and largely crystalline hafnia", "design": {"dopant": "Ce", "codopant": "Te", "share": 50}, "added_cations_1e14_per_cm2": {"Ce": 3.63, "Te": 3.63}, "method": "Learned potentials made this structure. NEP89 quenched the two films, and PET-MAD relaxed them, and then, with every mass set to 25 u, melted the middle of the stack at 5000 K, held it at 3200 K for 4.5 ps, cooled it to 1400 K in 9 ps and then to 100 K, and relaxed it. r²SCAN at 500 eV (PAW, Γ point, dipole correction) then relaxed it for up to 12 steps, towards 0.12 eV/Å. Atoms tagged 0 stayed where the potentials put them, and those tagged 2 moved as one body. The undoped stacks' and crystalline oxides' values were calculated beforehand in the DFT code, with the same PAW files. A threshold shift is the vacuum step of a blank, which is the same stack with a layer of HfO₂, less this stack's.", "check_against_measurements": "This method missed its check: for six elements, differences between mean shifts were 0.32 V off, where 0.25 was allowed and predicting no change gives 0.44. That supports a large change's direction, and not its size. The other quantities are unchecked. No measured shift was compared for Ce. No measured shift was compared for Te.", "limits": "There is no silicon channel, gate metal or fixed charge, and the layer was put at the interface by hand. The potentials have no explicit long-range electrostatics. PET-MAD's energies favour large dipoles more than r²SCAN's do, so it probably exaggerates differences between layers. The slab's free faces can set its gap. The melt's height is fixed by an assumed volume for each oxide, which the added thickness mostly repeats.", "note": "This is one small glass. Its step scatters from glass to glass by 0.6 to 1.2 V, depending on the layer, so only the mean of many is a prediction. A state's shares are as the DFT code divides it among the atoms, and another division would give other shares.", "zero_of_the_shifts": "The blank only adds HfO₂ to HfO₂, which should shift nothing, yet its vacuum step lies 0.26 ± 0.05 V from that of the stack with no layer, for an unknown cause. So the zero of these shifts is unsure by about that much, and those from the blank were mostly more negative than the measured ones.", "threshold_shift_of_all_cells_V": {"mean": -0.607, "standard_error": 0.07, "cells": 121, "mean_from_the_stack_with_no_layer": -0.352}, "r2SCAN": {"vacuum_step_hafnia_less_silica_eV": -1.242, "slab_gap_eV": 1.338, "highest_filled_state_shares": {"Si": 0.0, "O": 0.94, "Hf": 0.04, "Ce": 0.02, "Te": 0.0}, "lowest_empty_state_shares": {"Si": 0.0, "O": 0.03, "Hf": 0.0, "Ce": 0.96, "Te": 0.0}, "threshold_shift_V": -0.267, "largest_force_left_eV_per_angstrom": 0.251, "dopants": {"Ce": {"effective_coordination_number": 5.71, "oxygen_bond_angstrom": 2.287, "share_of_its_oxygens_on_Si": 0.21, "share_of_its_oxygens_on_Hf": 0.62}, "Te": {"effective_coordination_number": 2.97, "oxygen_bond_angstrom": 1.884, "share_of_its_oxygens_on_Si": 0.25, "share_of_its_oxygens_on_Hf": 0.33}}, "Si_O_Si_bridges": 43, "oxygens_on_one_Si": 10, "O_O_bonds": 0}, "structure_from_the_learned_potentials": {"cell_angstrom": [10.5, 10.5, 30.0], "elements": "Si O O O O O O Si O Si O O Si O Si Si O O O O O O O Si O Si Si Si O Si O O Si O Si O O O Si Si O O O O O O Si Si O O O O O O Si Si O O O O O Si Si O O O O Si O Si O Si O Hf Hf O Hf Hf Hf O O Hf Hf O O Hf Hf O Hf O O O O O O O Hf O Hf Hf O O O Hf O O O O O O Hf O O Hf O O O Hf O O O Hf O O O Hf O Hf O O O O O O O Hf Hf O Hf Hf O O O O O Ce Ce Ce Ce O Te Te O O O O Te O O O O Te O O O O O O", "tags": "000101010101000101100110101010011100000101101001111000110010110010111110122221212221221211212122211112212211221111111222222112211121212112212111111111111111111111111111", "positions_angstrom": [[4.192, 7.309, 6.376], [10.113, 2.678, 7.052], [5.676, 0.878, 5.254], [5.161, 4.46, 12.066], [7.445, 2.252, 6.76], [5.863, 6.983, 12.244], [2.158, 2.069, 6.531], [6.327, 8.425, 11.595], [2.629, 6.923, 6.149], [1.923, 2.57, 12.616], [1.363, 6.406, 8.477], [1.557, 6.298, 11.101], [7.486, 5.762, 8.71], [6.693, 7.176, 8.597], [5.198, 10.013, 6.073], [8.67, 0.29, 9.901], [8.448, 8.192, 6.51], [7.551, 5.304, 10.248], [7.9, 8.435, 11.343], [10.499, 6.681, 6.109], [5.989, 3.708, 5.386], [3.742, 3.128, 10.252], [10.038, 7.532, 10.035], [3.377, 1.341, 7.326], [1.217, 1.621, 13.712], [1.363, 6.176, 6.849], [1.526, 2.353, 17.505], [5.959, 2.256, 6.136], [5.86, 9.504, 12.71], [1.162, 3.162, 7.212], [6.44, 9.789, 7.094], [2.56, 3.249, 16.646], [0.481, 6.225, 9.891], [9.959, 10.08, 10.604], [8.837, 1.728, 7.357], [5.156, 6.067, 6.017], [8.263, 9.516, 8.913], [6.666, 4.734, 7.756], [5.213, 7.354, 9.214], [1.817, 5.771, 12.601], [4.788, 8.552, 5.47], [8.303, 3.301, 11.75], [4.568, 6.166, 10.13], [4.737, 2.256, 7.236], [7.848, 0.722, 11.222], [1.644, 3.34, 8.768], [6.424, 5.077, 6.162], [7.334, 2.011, 12.067], [7.163, 1.769, 13.651], [3.184, 8.886, 18.922], [3.552, 2.466, 12.776], [8.926, 6.031, 8.027], [8.643, 1.626, 8.964], [3.774, 10.405, 6.742], [4.574, 3.019, 11.629], [8.717, 4.85, 11.345], [4.245, 7.67, 7.974], [7.83, 5.786, 5.662], [5.418, 8.604, 10.255], [1.404, 4.589, 6.526], [10.112, 8.381, 12.607], [9.53, 8.588, 11.135], [8.938, 6.659, 6.516], [8.978, 0.225, 6.744], [1.015, 6.439, 13.839], [2.813, 1.052, 8.824], [10.064, 4.928, 10.358], [2.412, 2.335, 9.765], [1.569, 2.007, 11.113], [4.708, 5.967, 11.74], [8.808, 5.767, 12.675], [8.029, 9.513, 7.302], [8.484, 8.314, 16.401], [9.633, 1.576, 24.319], [4.385, 9.409, 23.218], [0.886, 7.97, 24.743], [6.134, 1.574, 24.32], [1.22, 5.049, 19.443], [9.633, 6.825, 24.318], [6.702, 7.871, 18.391], [2.635, 8.293, 22.926], [7.883, 9.412, 23.221], [2.634, 6.822, 24.315], [2.868, 3.791, 19.335], [0.881, 5.53, 24.685], [0.884, 4.159, 23.217], [9.643, 7.421, 20.674], [7.879, 5.532, 24.692], [2.402, 2.344, 20.644], [9.246, 8.225, 18.914], [7.885, 2.724, 24.745], [8.079, 9.278, 21.122], [6.134, 3.045, 22.93], [5.448, 7.945, 15.033], [7.885, 7.974, 24.746], [4.383, 7.97, 24.744], [7.882, 4.162, 23.22], [0.421, 3.345, 18.253], [2.943, 7.983, 20.639], [6.076, 2.132, 20.908], [6.194, 10.27, 19.256], [2.634, 3.042, 22.924], [4.382, 2.721, 24.744], [7.81, 9.688, 17.772], [7.879, 0.283, 24.694], [9.622, 0.323, 22.734], [4.722, 5.537, 15.994], [5.247, 5.485, 18.561], [0.886, 2.721, 24.743], [2.63, 0.318, 22.733], [6.103, 1.416, 15.395], [4.678, 6.962, 20.542], [4.753, 3.909, 21.177], [8.615, 6.665, 17.66], [4.444, 9.323, 21.189], [4.903, 1.585, 17.17], [9.765, 5.736, 19.342], [0.884, 9.409, 23.217], [9.633, 8.297, 22.93], [6.129, 0.322, 22.734], [0.881, 0.28, 24.687], [4.384, 4.16, 23.217], [2.631, 5.568, 22.732], [8.038, 1.627, 20.762], [7.675, 6.01, 15.684], [6.134, 6.822, 24.319], [6.128, 5.571, 22.732], [6.27, 8.527, 20.424], [1.073, 3.978, 21.12], [0.483, 9.166, 21.053], [4.384, 0.279, 24.689], [0.674, 1.448, 20.616], [6.135, 8.295, 22.93], [7.499, 6.836, 20.696], [9.622, 5.572, 22.733], [6.04, 5.334, 20.44], [9.639, 0.262, 20.551], [9.634, 3.046, 22.93], [2.634, 1.573, 24.317], [4.227, 0.22, 18.552], [4.384, 5.528, 24.688], [10.377, 6.458, 16.382], [9.077, 0.461, 18.638], [7.606, 4.126, 21.068], [2.651, 7.624, 15.904], [8.608, 3.288, 19.174], [4.526, 7.522, 17.315], [4.482, 3.726, 17.689], [9.462, 7.4, 14.315], [10.444, 9.713, 14.876], [6.212, 5.181, 14.87], [10.262, 1.012, 14.893], [0.716, 1.318, 16.502], [4.626, 0.283, 14.657], [3.413, 6.182, 12.708], [4.847, 9.486, 17.075], [1.748, 5.985, 16.037], [5.849, 2.116, 11.419], [7.514, 0.5, 16.297], [6.168, 3.449, 15.719], [1.573, 4.152, 12.728], [4.42, 9.061, 13.972], [1.271, 6.799, 20.522], [6.277, 3.018, 19.154], [2.308, 5.987, 17.911], [7.898, 4.754, 17.998], [4.247, 1.378, 20.371], [2.382, 1.372, 18.536]]}, "structure_after_r2SCAN": {"cell_angstrom": [10.5, 10.5, 30.0], "elements": "Si O O O O O O Si O Si O O Si O Si Si O O O O O O O Si O Si Si Si O Si O O Si O Si O O O Si Si O O O O O O Si Si O O O O O O Si Si O O O O O Si Si O O O O Si O Si O Si O Hf Hf O Hf Hf Hf O O Hf Hf O O Hf Hf O Hf O O O O O O O Hf O Hf Hf O O O Hf O O O O O O Hf O O Hf O O O Hf O O O Hf O O O Hf O Hf O O O O O O O Hf Hf O Hf Hf O O O O O Ce Ce Ce Ce O Te Te O O O O Te O O O O Te O O O O O O", "tags": "000101010101000101100110101010011100000101101001111000110010110010111110122221212221221211212122211112212211221111111222222112211121212112212111111111111111111111111111", "positions_angstrom": [[4.192, 7.309, 6.376], [10.113, 2.678, 7.052], [5.676, 0.878, 5.254], [5.433, 4.375, 11.96], [7.445, 2.252, 6.76], [6.1, 6.943, 12.176], [2.158, 2.069, 6.531], [6.491, 8.403, 11.522], [2.629, 6.923, 6.149], [2.265, 2.48, 12.6], [1.363, 6.406, 8.477], [1.794, 6.075, 11.035], [7.486, 5.762, 8.71], [6.693, 7.176, 8.597], [5.198, 10.013, 6.073], [8.779, 0.263, 9.862], [8.448, 8.192, 6.51], [7.652, 5.31, 10.243], [8.049, 8.412, 11.216], [10.499, 6.681, 6.109], [5.989, 3.708, 5.386], [3.863, 3.141, 10.151], [10.256, 7.478, 10.176], [3.377, 1.341, 7.326], [1.65, 1.496, 13.703], [1.363, 6.176, 6.849], [2.686, 2.111, 17.383], [5.959, 2.256, 6.136], [6.082, 9.506, 12.64], [1.162, 3.162, 7.212], [6.44, 9.789, 7.094], [3.718, 3.013, 16.528], [0.623, 6.153, 9.918], [10.12, 10.04, 10.442], [8.837, 1.728, 7.357], [5.156, 6.067, 6.017], [8.263, 9.516, 8.913], [6.666, 4.734, 7.756], [5.213, 7.354, 9.214], [2.139, 5.648, 12.539], [4.788, 8.552, 5.47], [8.484, 3.294, 11.672], [4.681, 6.112, 10.11], [4.737, 2.256, 7.236], [8.095, 0.659, 11.264], [1.644, 3.34, 8.768], [6.424, 5.077, 6.162], [7.513, 2.01, 11.926], [7.273, 1.822, 13.504], [4.472, 8.57, 18.694], [3.889, 2.324, 12.617], [8.926, 6.031, 8.027], [8.643, 1.626, 8.964], [3.774, 10.405, 6.742], [4.821, 2.964, 11.445], [8.869, 4.843, 11.283], [4.245, 7.67, 7.974], [7.83, 5.786, 5.662], [5.462, 8.587, 10.264], [1.404, 4.589, 6.526], [10.165, 8.555, 12.651], [9.672, 8.614, 11.13], [8.938, 6.659, 6.516], [8.978, 0.225, 6.744], [1.404, 6.439, 13.734], [2.813, 1.052, 8.824], [10.179, 4.867, 10.272], [2.488, 2.366, 9.742], [1.727, 2.022, 11.125], [4.977, 5.889, 11.697], [9.084, 5.738, 12.608], [8.029, 9.513, 7.302], [9.286, 8.146, 16.341], [10.88, 1.499, 24.084], [5.632, 9.332, 22.983], [2.133, 7.893, 24.507], [7.381, 1.497, 24.084], [2.379, 4.881, 19.237], [10.88, 6.748, 24.083], [7.827, 7.727, 18.413], [3.882, 8.216, 22.69], [9.13, 9.335, 22.986], [3.881, 6.745, 24.08], [4.005, 3.619, 19.201], [2.128, 5.453, 24.45], [2.131, 4.082, 22.981], [10.924, 7.258, 20.584], [9.126, 5.455, 24.456], [3.489, 2.147, 20.488], [10.465, 8.12, 18.859], [9.132, 2.647, 24.51], [9.287, 9.217, 20.94], [7.381, 2.968, 22.695], [6.083, 7.992, 14.909], [9.132, 7.896, 24.511], [5.63, 7.894, 24.509], [9.13, 4.085, 22.984], [1.558, 3.142, 18.066], [4.237, 7.717, 20.493], [7.276, 1.981, 20.698], [7.37, 10.25, 19.302], [3.881, 2.965, 22.689], [5.629, 2.644, 24.509], [8.561, 9.663, 17.536], [9.126, 0.206, 24.459], [10.869, 0.246, 22.499], [5.77, 5.323, 15.758], [6.128, 5.519, 18.386], [2.133, 2.644, 24.508], [3.876, 0.241, 22.498], [6.788, 1.161, 15.345], [5.991, 6.822, 20.538], [6.095, 3.829, 20.897], [9.681, 6.628, 17.754], [5.581, 9.24, 20.921], [5.929, 1.413, 17.202], [10.962, 5.558, 19.202], [2.132, 9.332, 22.982], [10.88, 8.22, 22.695], [7.376, 0.245, 22.499], [2.128, 0.203, 24.452], [5.631, 4.083, 22.982], [3.878, 5.491, 22.497], [9.309, 1.535, 20.526], [8.57, 5.756, 15.588], [7.381, 6.745, 24.083], [7.375, 5.494, 22.497], [7.49, 8.404, 20.34], [2.221, 3.81, 20.914], [1.709, 9.03, 20.83], [5.631, 0.202, 24.454], [1.736, 1.307, 20.348], [7.382, 8.218, 22.695], [8.809, 6.748, 20.606], [10.869, 5.495, 22.498], [7.375, 5.262, 20.129], [10.783, 0.026, 20.188], [10.881, 2.969, 22.695], [3.881, 1.496, 24.082], [5.382, 0.003, 18.574], [5.631, 5.452, 24.453], [11.323, 6.392, 16.389], [10.036, 0.334, 18.301], [8.866, 3.998, 20.873], [3.548, 7.605, 15.806], [9.774, 3.164, 19.079], [5.711, 7.36, 17.051], [5.567, 3.61, 17.6], [10.017, 7.378, 14.356], [11.267, 9.543, 14.903], [7.251, 4.755, 14.723], [11.068, 0.818, 15.153], [1.944, 1.002, 16.424], [5.099, 0.12, 14.849], [3.702, 6.101, 12.672], [6.39, 9.416, 17.121], [2.641, 5.981, 15.876], [6.101, 2.091, 11.118], [8.411, 0.287, 15.891], [7.257, 3.18, 15.812], [1.924, 4.056, 12.819], [4.798, 8.998, 14.01], [2.532, 6.618, 20.317], [7.537, 2.78, 18.914], [3.361, 5.766, 17.633], [8.698, 4.959, 18.348], [5.403, 1.305, 20.244], [3.522, 1.16, 18.469]]}, "run_times": ["melt and quench of 2 cells with the learned potential PET-MAD, 64 runs (168 atoms): 3,313 to 7,117 s each on 4 vCPUs (AMD EPYC).", "r²SCAN relaxation, 127 runs (168 atoms): 425 to 18,325 s each on 16 vCPUs (AMD EPYC, Intel Xeon).", "HSE06 single point, 4 runs (168 atoms): 764 to 3,109 s each on 16 vCPUs (AMD EPYC, Intel Xeon)."]}